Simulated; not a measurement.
{"formula": "K2BaZn2Se4", "space_group": "C2/m", "property": "spin–orbit splittings at the band edges", "method": {"name": "r²SCAN with spin–orbit coupling", "program": "dft", "known_error": "In our tests on 11 semiconductors with no atom heavier than tellurium, r²SCAN's split-off energies were typically 5% under the measured ones (in Carrier and Wei, arXiv:cond-mat/0403409), while its gaps are usually too narrow, and its spin splittings have had only one test against measurement (Sakano et al., arXiv:1205.3005)."}, "notes": ["The bands, and so the gap, were made self-consistent with spin–orbit coupling, with no atom moved.", "The crystal has an inversion, which with time reversal keeps every level twofold, so no band's spins are split.", "Coordinates of k are in the reciprocal axes of the conventional cell.", "The remaining notes are on the crystal's structure and ground state.", "The gap in r²SCAN+rVV10 is typically 20 to 30% too narrow, by our tests."], "structure": {"cell": {"a": 16.934, "b": 4.219, "c": 8.707, "beta": 118.37}, "sites": [["K", "4i", 0.1173, 0, 0.5771], ["Ba", "2a", 0, 0, 0], ["Zn", "4i", 0.3284, 0, 0.0354], ["Se", "4i", 0.2193, 0, 0.1564], ["Se", "4i", 0.4817, 0, 0.2582]], "relaxed_in": "r²SCAN+rVV10", "starting_structure": "a calculated one from the Alexandria database"}, "values": {"r²SCAN_gap_without_the_coupling_eV": 2.06, "r²SCAN_gap_with_the_coupling_eV": 2.05, "valence_top_at": "zone-boundary point k = (1, 0, −0.5)", "conduction_bottom_at": "Γ", "valence_spin_splitting_meV": 0, "valence_spin_splitting_coefficient_α_eV_Å": 0, "conduction_spin_splitting_meV": 0, "conduction_spin_splitting_coefficient_α_eV_Å": 0}, "ground_state": {"method": "r²SCAN+rVV10", "program": "dft", "energy_above_hull_meV_per_atom": 49, "magnetic_order": "none"}, "notes_on_the_results": {"notes": ["Without the coupling, neither edge is a threefold level that lies clear of the other bands, so no split-off energy is given."]}, "run_times": {"this_property": ["r²SCAN single point, 2 runs (9 atoms): 10 s (40 k-points) and 14 s (144 k-points) on 4 vCPUs (Intel Xeon).", "r²SCAN single point with band energies (9 atoms, 40 k-points, bands at 86 k-points): 11 s on 16 vCPUs (Intel Xeon).", "r²SCAN single point with band energies, 2 runs (9 atoms, 40 k-points): 8 s (bands at 11 k-points) and 12 s (bands at 21 k-points) on 4 vCPUs (Intel Xeon).", "r²SCAN+SOC single point with band energies (9 atoms, 40 k-points, with a search for the band edges over many further k-points): 7 s on 16 vCPUs (AMD EPYC).", "Together these used 7.7 vCPU-minutes."]}}